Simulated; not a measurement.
{"formula": "BaSr2In", "space_group": "Immm", "property": "orbital make-up of the electronic states", "method": {"name": "r²SCAN, with Löwdin's projections of the states", "program": "our DFT code", "known_error": "In our tests on 61 crystals, our DFT code and VASP agreed within 0.05 eV on a centre and 1 point on a share nine times in ten, but another choice of orbitals often changes a share by 10 to 60% of itself, and typically moves a centre by 0.1 eV, or by 0.3 for an early metal's d and 0.7 for a metal's p."}, "notes": ["Our DFT code projects the states on free atoms' orbitals, made orthogonal by Löwdin's method, and our own script averages over energy, so counts and shares are approximate.", "A shell's centre is the mean energy of the middle 80% of its filled states, over all its element's atoms, and its marks are the means around their 10% and 90% points. Its count includes its share of the bonds, so a formally empty shell has one too.", "Energies are from the Fermi level, and states are counted down to −17 eV. A shell may have gaps between its marks, so its centre is a mean and needn't be a level. Weight in a distant band can pull a mark far out, and the centre too.", "Densities of states are of both spins, and are converged to about 5%, except beside narrow peaks and in dips. Those at the Fermi level are averaged over about 0.1 eV, so beside a steep edge they take in its tail.", "The rest of the states lies in shells that aren't named, such as most elements' outer s, or in no orbital, as between the atoms. Most metals' empty p shells aren't projected on, so their neighbours' counts and shares take in part of that weight.", "The empty d shells of Ba and Sr are projected on for the shares, and not for the counts.", "The d shells of Ba and Sr are wide enough to take in part of the neighbours' states, so their weight at the Fermi level can be too high.", "These states are calculated without spin–orbit coupling, which would split Ba 5p and In 5p."], "caution": "The crystal's structure or ground state is in some doubt; see the notes after the results.", "structure": {"cell": {"a": 4.254, "b": 6.437, "c": 13.738}, "sites": [["Ba", "2a", 0, 0, 0], ["Sr", "4j", 0.5, 0, 0.305], ["In", "2c", 0.5, 0.5, 0]], "relaxed_in": "r²SCAN", "starting_structure": "a calculated one from the Alexandria database"}, "values": {"filled_shells": {"Ba 5p": {"electrons_per_atom": 6.0, "centre_eV": -14.44, "lower_mark_eV": -14.6, "upper_mark_eV": -14.3}, "In 5s": {"electrons_per_atom": 1.8, "centre_eV": -5.0, "lower_mark_eV": -5.6, "upper_mark_eV": -2.7}, "In 5p": {"electrons_per_atom": 3.2, "centre_eV": -0.91, "lower_mark_eV": -2.1, "upper_mark_eV": -0.2}}, "states_at_the_fermi_level_per_eV_per_atom": 1.01, "mean_states_per_eV_per_atom_in_ranges_from_the_fermi_level": {"−1.5 to 0 eV": 0.86, "−0.3 to 0 eV": 0.92, "0 to 0.3 eV": 0.89, "0 to 1.5 eV": 0.95}, "shares_at_the_fermi_level_percent": {"Sr 4d": 45, "In 5p": 24, "Ba 5d": 17, "In 5s": 1, "the rest": 14}, "states_at_the_fermi_level_per_eV_per_atom_of_its_element": {"Ba 5d": 0.68, "Sr 4d": 0.91, "In 5s": 0.031, "In 5p": 0.96}}, "ground_state": {"method": "r²SCAN", "program": "our DFT code", "energy_above_hull_meV_per_atom": 74, "magnetic_order": "ferromagnetic", "kind_of_order_is_decided_in_this_method": false}, "notes_on_the_results": {"notes": ["Within 1.5 eV of the Fermi level the density of states, per eV and atom and averaged over about 0.1 eV, is highest (1.28) at −0.75 eV. Within 1.5 eV of the Fermi level it is lowest (0.45) at −1.20 eV.", "The remaining notes are on the crystal's structure and ground state.", "The magnetic order is undecided, since no order with opposed spins was tried. DFT often gives a metal weak moments that the real one lacks, so this one's may not be real."]}, "run_times": {"this_property": ["Our DFT code, r²SCAN single point with density of states, 4 runs (4 atoms, 9×9×9 k-mesh, 16×16×16 k-mesh for the density of states, spin-polarised): 50 s to 2.6 min each on 16 vCPUs, summing to 5.3 min.", "Of these, the runs added for the analysis of the shells (methods run: r²SCAN) used 29 vCPU-minutes.", "Of these, the runs added for the analysis of the Fermi level (methods run: r²SCAN) used 56 vCPU-minutes.", "A calculation may also rest on runs that weren't added for it."]}}